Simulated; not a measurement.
{"formula": "Ag4AuF", "space_group": "P4/mmm", "property": "Bader charges", "method": {"name": "r²SCAN, with Bader's analysis of the density", "program": "our DFT code", "known_error": "In our tests on over 100 crystals, our DFT code's and VASP's mean charges of an element differed by 0.01 e in the median, and by about 0.3 e at most, in perchlorates, where our DFT code's match a calculation with all the electrons."}, "notes": ["Sites are numbered by element in the order of the structure's list, and are given only where an element's atoms differ by 0.05 e or more.", "A Bader charge is not an oxidation state: in a salt it's usually smaller, and in an alloy it also counts how the atoms share the space.", "Our own script averages the atoms' charges, and gives any maximum of the density on a bond between two like atoms of a non-metal or metalloid to those atoms.", "Electrons between the atoms, as in an electride, count as an atom's unless the density has a maximum there.", "The values leave out spin–orbit coupling."], "values": {"mean_charges_e": {"Ag": 0.24, "Au": -0.22, "F": -0.76}, "charges_of_unlike_sites_e": {"Ag1": 0.36, "Ag2": 0.13}, "mean_basin_volumes_Å3": {"Ag": 16.4, "Au": 19.0, "F": 11.1}}, "structure": {"cell": {"a": 2.887, "c": 11.479}, "sites": [["Ag", "2g", 0, 0, 0.3597], ["Ag", "2h", 0.5, 0.5, 0.1821], ["Au", "1a", 0, 0, 0], ["F", "1d", 0.5, 0.5, 0.5]], "relaxed_in": "r²SCAN", "starting_structure": "a calculated one from the Alexandria database"}, "ground_state": {"method": "r²SCAN", "program": "our DFT code", "energy_above_hull_meV_per_atom": 28, "magnetic_order": "none"}, "run_times": {"this_property": ["Our DFT code, r²SCAN single point with Bader charges (6 atoms, 864 k-points): 13 s on 4 vCPUs (AMD EPYC)."]}}